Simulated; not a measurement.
{"formula": "Ba2PdZn6Al", "space_group": "R-3m", "property": "optical response and colour of a metal", "method": {"name": "r²SCAN", "program": "dft", "known_error": "In our tests on 21 metals, its reflectance near 633 nm missed the measured one by 4 percentage points in the median, but by 19 to 28 in copper, TiN and AuAl₂, and in an earlier test by 38 in VN."}, "notes": ["The spectrum is that of independent particles, without local fields or spin–orbit coupling. The free electrons' damping isn't calculated, but taken as 0.1 eV. The transitions between bands are smeared by 0.1 eV, and their lifetimes, which would smooth peaks and dips, are left out.", "A reflectance is a flat surface's at normal incidence, and the colour is that of its mirror reflection in daylight. They and ε are means over polarisations. The film is free-standing and has that mean ε, and the sunlight is AM1.5G. The sphere is far smaller than the wavelength, and a value for a range is a mean over photon energy. The dip is the lowest clear local minimum from 390 to 750 nm, and its place is only rough.", "The lowest plasmon is taken as the first energy at which ε₁ rises through zero with an ε₂ under 2, or under 5 if that zero is sharp. The strongest peak of energy loss can lie far higher. Over 8 eV ε₁ often grazes zero, so the plasmon can be many eV wide, and another zero could have counted. Its energy hasn't been tested against measurement."], "values": {"unscreened_plasma_energy_of_free_electrons_eV": 2.91, "polarisation_of_plasmon_and_onset": "none, as they are those of the mean ε", "lowest_plasmon_eV": 10.45, "interband_onset_eV": null, "reflectance_percent": {"450 nm": 58, "550 nm": 61, "633 nm": 60, "650 nm": 62}, "permittivity_at_633_nm": {"ε1": -6.8, "ε2": 17}, "dip_in_reflectance": {"wavelength_nm": 600, "reflectance_percent": 57}, "interband_ε2": {"0.5 eV": 93, "0.75 eV": 46, "1 eV": 33, "1.25 eV": 31, "1.5 eV": 33, "2 eV": 16, "3 eV": 9.5, "5 eV": 4.4}, "plasmonic_quality_−ε1/ε2_at_633_nm": 0.41, "colour_CIELAB": {"L*": 82, "a*": -3, "b*": 2, "C*": 4}, "sunlight_absorbed_by_an_opaque_piece_percent": 37, "daylight_through_a_10_nm_film_percent": 25, "width_of_hyperbolic_range_eV": 0.0, "absorption_of_a_small_sphere_in_water_um2_per_um3": {"400 to 700 nm": 19, "700 to 1350 nm": 4.6}, "mean_interband_ε2_from_800_to_2500_nm": 42}, "structure": {"cell": {"a": 6.64, "c": 17.684}, "sites": [["Ba", "6c", 0, 0, 0.2061], ["Pd", "3a", 0, 0, 0], ["Zn", "18h", 0.1319, 0.8681, 0.6204], ["Al", "3b", 0, 0, 0.5]], "relaxed_in": "r²SCAN", "starting_structure": "a calculated one from the Alexandria database"}, "ground_state": {"method": "r²SCAN", "program": "dft", "energy_above_hull_meV_per_atom": 75, "magnetic_order": "none"}, "notes_on_the_results": {"notes": ["With the transitions between bands, the lowest plasmon lies at 10.45 eV, where the mean ε₁ rises through zero and ε₂, with the free electrons' part, is 0.78.", "The mean ε₂ of the transitions between bands is already over 1 at 0.3 eV, the lowest energy that is looked at, so no onset is given. A clear window, in which it stays under 1 just above the plasmon, is looked for only where the plasmon lies under 5 eV.", "At 633 nm, depending on the polarisation, it reflects 57% across c and 66% along c, a contrast of 10 points by the unrounded values.", "The absorption of a small sphere of it in water has no strong, clear peak between 0.5 and 5 eV, but rises to 115 μm² per μm³ by 5 eV. The sphere's plasmon needs ε₁ near −3.5 and a small ε₂.", "From 1.29 eV to 1.37 eV, ε₁ is negative for one polarisation and positive for another. But to count as hyperbolic it has to be larger in size than ε₂ in both, and no such range is 0.05 eV wide. Within that stretch it comes nearest at 1.32 eV, where ε is 0.07 + 30i across c and −5.7 + 35i along c."]}, "run_times": {"this_property": ["r²SCAN single point with independent-particle optics (10 atoms, 320 k-points, 137 bands, k·p interpolation between the k-points): 2.9 min on 4 vCPUs (Intel Xeon)."]}}